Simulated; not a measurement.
{"formula": "La6CN3F2", "space_group": "C2/m", "property": "Bader charges", "method": {"name": "r²SCAN, with Bader's analysis of the density", "program": "our DFT code", "known_error": "In our tests on over 100 crystals, our DFT code's and VASP's mean charges of an element differed by 0.01 e in the median, and by about 0.3 e at most, in perchlorates, where our DFT code's match a calculation with all the electrons."}, "notes": ["A Bader charge is not an oxidation state: in a salt it's usually smaller, and in an alloy it also counts how the atoms share the space.", "Our own script averages the atoms' charges, and gives any maximum of the density on a bond between two like atoms of a non-metal or metalloid to those atoms.", "Electrons between the atoms, as in an electride, count as an atom's unless the density has a maximum there."], "values": {"mean_charges_e": {"La": 1.57, "C": -2.08, "N": -1.85, "F": -0.9}, "mean_basin_volumes_Å3": {"La": 21.7, "C": 20.1, "N": 16.1, "F": 13.3}}, "structure": {"cell": {"a": 6.47, "b": 11.249, "c": 6.564, "beta": 109.51}, "sites": [["La", "4i", 0.2368, 0, 0.7387], ["La", "8j", 0.249, 0.1604, 0.2688], ["C", "2a", 0, 0, 0], ["N", "2d", 0, 0.5, 0.5], ["N", "4h", 0, 0.1584, 0.5], ["F", "4g", 0, 0.331, 0]], "relaxed_in": "r²SCAN", "starting_structure": "a calculated one from the Alexandria database"}, "ground_state": {"method": "r²SCAN", "program": "our DFT code", "energy_above_hull_meV_per_atom": 25, "magnetic_order": "none"}, "run_times": {"this_property": ["Our DFT code, r²SCAN single point with Bader charges (12 atoms, 448 k-points): 19 s on 16 vCPUs (AMD EPYC)."]}}